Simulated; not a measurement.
{"formula": "Y2RuAl3", "space_group": "R-3m", "property": "orbital make-up of the electronic states", "method": {"name": "r²SCAN, with Löwdin's projections of the states", "program": "our DFT code", "known_error": "In our tests on 61 crystals, our DFT code and VASP agreed within 0.05 eV on a centre and 1 point on a share nine times in ten, but another choice of orbitals often changes a share by 10 to 60% of itself, and typically moves a centre by 0.1 eV, or by 0.3 for an early metal's d and 0.7 for a metal's p."}, "notes": ["Our DFT code projects the states on free atoms' orbitals, made orthogonal by Löwdin's method, and our own script averages over energy, so counts and shares are approximate.", "A shell's centre is the mean energy of the middle 80% of its filled states, over all its element's atoms, and its marks are the means around their 10% and 90% points. Its count includes its share of the bonds, so a formally empty shell has one too.", "Energies are from the Fermi level, and states are counted down to −12 eV, or −17 for Y 4d and Al 3p. A shell may have gaps between its marks, so its centre is a mean and needn't be a level. Weight in a distant band can pull a mark far out, and the centre too.", "Densities of states are of both spins, and are converged to about 5%, except beside narrow peaks and in dips. Those at the Fermi level are averaged over about 0.1 eV, so beside a steep edge they take in its tail.", "The rest of the states lies in shells that aren't named, such as most elements' outer s, or in no orbital, as between the atoms. Most metals' empty p shells aren't projected on, so their neighbours' counts and shares take in part of that weight.", "The d shell of Y is wide enough to take in part of the neighbours' states, so its weight in the filled states and at the Fermi level can be too high."], "caution": "The crystal's structure or ground state is in some doubt; see the notes after the results.", "structure": {"cell": {"a": 5.471, "c": 13.276}, "sites": [["Y", "6c", 0, 0, 0.3733], ["Ru", "3a", 0, 0, 0], ["Al", "9d", 0.5, 0, 0.5]], "relaxed_in": "r²SCAN", "starting_structure": "a calculated one from the Alexandria database"}, "values": {"filled_shells": {"Y 4d": {"electrons_per_atom": 2.1, "centre_eV": -2.05, "lower_mark_eV": -5.3, "upper_mark_eV": -0.3}, "Ru 4d": {"electrons_per_atom": 7.5, "centre_eV": -1.93, "lower_mark_eV": -3.5, "upper_mark_eV": -0.5}, "Al 3p": {"electrons_per_atom": 2.3, "centre_eV": -2.87, "lower_mark_eV": -6.4, "upper_mark_eV": -0.6}}, "states_at_the_fermi_level_per_eV_per_atom": 0.64, "mean_states_per_eV_per_atom_in_ranges_from_the_fermi_level": {"−1.5 to 0 eV": 0.67, "−0.3 to 0 eV": 0.77, "0 to 0.3 eV": 0.54, "0 to 1.5 eV": 0.64}, "shares_at_the_fermi_level_percent": {"Y 4d": 37, "Ru 4d": 30, "Al 3p": 24, "the rest": 9}, "states_at_the_fermi_level_per_eV_per_atom_of_its_element": {"Y 4d": 0.71, "Ru 4d": 1.15, "Al 3p": 0.31}}, "ground_state": {"method": "r²SCAN", "program": "our DFT code", "energy_above_hull_meV_per_atom": 59, "magnetic_order": "none"}, "notes_on_the_results": {"notes": ["Within 1.5 eV of the Fermi level the density of states, per eV and atom and averaged over about 0.1 eV, is highest (0.93) at +0.60 eV. Within 1.5 eV of the Fermi level it is lowest (0.51) at +0.15 eV.", "The remaining notes are on the crystal's structure and ground state.", "The crystal lies 59 meV per atom above another structure of this formula, one built by analogy with a form of Sc₂RuAl₃, in space group P6_3/mmc."]}, "run_times": {"this_property": ["Our DFT code, r²SCAN single point with density of states (6 atoms, 8×8×8 k-mesh, 15×15×15 k-mesh for the density of states): 24 s on 16 vCPUs (Intel Xeon)."]}}